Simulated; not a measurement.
{"formula": "NiIn2S4", "space_group": "Imma", "property": "altermagnetism and spin splitting", "method": {"name": "r²SCAN", "program": "dft", "known_error": "Its classing of a given order agreed with a second analysis for all 137 antiferromagnets in our tests, so it is as sure as the calculated order and structure."}, "notes": ["The remaining notes are on the crystal's structure and ground state.", "r²SCAN can choose the wrong magnetic order, or give one to a crystal that really has none."], "caution": "The crystal's structure or ground state is in some doubt; see the notes after the results.", "values": {"is_altermagnet": false, "largest_spin_moment_within_a_sphere_μB": 1.43, "best_other_order_less_best_altermagnet_meV_per_magnetic_atom": -31}, "structure": {"cell": {"a": 7.426, "b": 7.523, "c": 10.489}, "sites": [["Ni", "4c", 0.25, 0.25, 0.25], ["In", "4a", 0, 0, 0], ["In", "4e", 0, 0.25, 0.6332], ["S", "8h", 0, 0.0349, 0.2458], ["S", "8i", 0.2407, 0.25, 0.018]], "relaxed_in": "r²SCAN", "starting_structure": "a calculated one from the Materials Project"}, "ground_state": {"method": "r²SCAN", "program": "dft", "energy_above_hull_meV_per_atom": 0, "magnetic_order": "antiferromagnetic"}, "notes_on_the_results": {"notes": ["In the calculated order, spins are opposed in all of the Ni–Ni pairs at 3.71 Å. The real crystal's pattern can be another.", "It isn't an altermagnet, since a translation takes one spin's atoms to the other's, which makes the two spins' bands the same at every k-point. Of the orders that were searched, the best altermagnet lies 31 meV per Ni higher. That compares the best order of each sort on the structure and k-points of the search's rougher runs, and so leaves out what each gains by relaxing.", "The remaining notes are on the crystal's structure and ground state.", "Without a U, the gap in r²SCAN of a compound with moments on an open d shell can be several times too narrow."]}}